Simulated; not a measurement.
{"material": "amorphous Ca₀.₆Hf₀.₄O₁.₄ on 4H-SiC", "family": "amorphous insulators on GaN and silicon carbide", "design": {"channel": "4H-SiC", "host": "Ca", "guest": "Hf", "share": 0.4, "nitrogen": 0}, "what": "one periodic stack of amorphous Ca₀.₆Hf₀.₄O₁.₄ and 4H-SiC(0001), with two interfaces", "formula": "Ca24Hf16C120H24O68Si120", "method": "Quenched from the melt with the learned potential PET-MAD, and partly relaxed in r²SCAN with the channel's inner planes held. The barriers use this stack's line-up, HSE06 edges for the channel, and dielectric-dependent PBE0 edges for the vibrating glass. The channel is two mirrored halves, whose backs are capped with hydrogen and face each other across a gap.", "check_against_measurements": {"summary": "Barriers for holes were compared with 18 photoemission values from three groups, mostly of simple oxides on GaN. A change of insulator within one group's values was 0.63 eV off, against 1.03 eV for predicting no change, but among the metal oxides alone it was hardly better than predicting no change. Barriers for electrons failed the same check (1.6 eV off, no better than no change), and oxynitrides, the interface's own dipole and the other properties are unchecked.", "properties": {"barrier for holes": {"bar": "missed, with an error in a change of 0.63 eV, where 0.5 was allowed and predicting no change gives 1.03", "least_change_taken_as_resolved": "0.65 eV"}}, "failed": {"barrier for electrons": "an error in a change of 1.63 eV, against a bar of 0.50 and 1.60 for predicting no change"}}, "known_limit": "Against 12 measured cases on GaN and SiC, ten of this method's conduction edges were within about 0.8 eV, as often high as low. MgO's was about 3 eV too low, and that of an oxide of Al and Ti 1.5 eV too high. So a change in the barrier for electrons between insulators was no better than predicting none.", "caveats": ["By our own rule, a cell is partly crystallised if its cations' strongest Bragg peak is over half a perfect crystal's. Glassy ones have 0.15 to 0.4 of it, and some lie between.", "The hybrid's gaps of these glasses can miss those of real films by about 2 eV either way. Silica's is 9.9 eV against a measured 8.9 (Afanas'ev and Stesmans, 2000), and MgO's barriers on GaN are 2.3 eV for holes and 0.1 for electrons, against a measured 1.2 and 2.8 (Supardan and colleagues, 2019)."], "quench_ps": 13.8, "partly_crystallised": false, "strongest_bragg_peak_of_the_cations": 0.384, "barriers_ev": {"electrons": -0.559, "holes": 3.377}, "r2scan_gap_at_one_k_point_ev": 1.56, "largest_force_left_ev_angstrom": 0.081, "structure_from_learned_potential": {"lattice_angstrom": [[9.228, 5.328, 0.0], [-9.228, 5.328, 0.0], [0.0, 0.0, 47.843]], "sites_fractional": [["Si", 0.9988, 0.4978, 0.573], ["Si", 0.1689, 0.8335, 0.5724], ["Si", 0.0028, 0.9993, 0.5747], ["Si", 0.1644, 0.3318, 0.5725], ["Si", 0.3295, 0.6627, 0.5713], ["Si", 0.3339, 0.1615, 0.5728], ["Si", 0.4948, 0.497, 0.5731], ["Si", 0.6646, 0.8309, 0.5714], ["Si", 0.4976, 0.9953, 0.573], ["Si", 0.6639, 0.3343, 0.5755], ["Si", 0.8326, 0.6665, 0.5738], ["Si", 0.831, 0.1673, 0.5748], ["C", 0.1644, 0.6649, 0.5594], ["C", 0.3343, 0.9975, 0.559], ["C", 0.1678, 0.1658, 0.5603], ["C", 0.3303, 0.4978, 0.5589], ["C", 0.4973, 0.8304, 0.5591], ["C", 0.4982, 0.3317, 0.5603], ["C", 0.6648, 0.6638, 0.5598], ["C", 0.8339, 0.0005, 0.5608], ["C", 0.6638, 0.1654, 0.5613], ["C", 0.8321, 0.4989, 0.5606], ["C", 0.0006, 0.8325, 0.5602], ["C", 0.9973, 0.3309, 0.5599], ["Si", 0.1658, 0.6662, 0.52], ["Si", 0.3337, 0.9998, 0.52], ["Si", 0.1668, 0.1664, 0.5206], ["Si", 0.3328, 0.4994, 0.5199], ["Si", 0.4995, 0.8331, 0.5199], ["Si", 0.4999, 0.333, 0.5207], ["Si", 0.6665, 0.6659, 0.5204], ["Si", 0.8339, 0.0006, 0.5209], ["Si", 0.6662, 0.1667, 0.5211], ["Si", 0.8328, 0.4996, 0.5209], ["Si", 0.9999, 0.8332, 0.5207], ["Si", 0.999, 0.3326, 0.5205], ["C", 0.1667, 0.5, 0.5071], ["C", 0.3333, 0.8333, 0.5071], ["C", 0.1667, 1.0, 0.5071], ["C", 0.3333, 0.3333, 0.5071], ["C", 0.5, 0.6667, 0.5071], ["C", 0.5, 0.1667, 0.5071], ["C", 0.6667, 0.5, 0.5071], ["C", 0.8333, 0.8333, 0.5071], ["C", 0.6667, 1.0, 0.5071], ["C", 0.8333, 0.3333, 0.5071], ["C", 0.0, 0.6667, 0.5071], ["C", 0.0, 0.1667, 0.5071], ["Si", 0.1667, 0.5, 0.4675], ["Si", 0.3333, 0.8333, 0.4675], ["Si", 0.1667, 1.0, 0.4675], ["Si", 0.3333, 0.3333, 0.4675], ["Si", 0.5, 0.6667, 0.4675], ["Si", 0.5, 0.1667, 0.4675], ["Si", 0.6667, 0.5, 0.4675], ["Si", 0.8333, 0.8333, 0.4675], ["Si", 0.6667, 1.0, 0.4675], ["Si", 0.8333, 0.3333, 0.4675], ["Si", 0.0, 0.6667, 0.4675], ["Si", 0.0, 0.1667, 0.4675], ["C", 0.1667, 0.6667, 0.4544], ["C", 0.3333, 0.0, 0.4544], ["C", 0.1667, 0.1667, 0.4544], ["C", 0.3333, 0.5, 0.4544], ["C", 0.5, 0.8333, 0.4544], ["C", 0.5, 0.3333, 0.4544], ["C", 0.6667, 0.6667, 0.4544], ["C", 0.8333, 0.0, 0.4544], ["C", 0.6667, 0.1667, 0.4544], ["C", 0.8333, 0.5, 0.4544], ["C", 0.0, 0.8333, 0.4544], ["C", 0.0, 0.3333, 0.4544], ["Si", 0.1667, 0.6667, 0.4149], ["Si", 0.3333, 0.0, 0.4149], ["Si", 0.1667, 0.1667, 0.4149], ["Si", 0.3333, 0.5, 0.4149], ["Si", 0.5, 0.8333, 0.4149], ["Si", 0.5, 0.3333, 0.4149], ["Si", 0.6667, 0.6667, 0.4149], ["Si", 0.8333, 0.0, 0.4149], ["Si", 0.6667, 0.1667, 0.4149], ["Si", 0.8333, 0.5, 0.4149], ["Si", 0.0, 0.8333, 0.4149], ["Si", 0.0, 0.3333, 0.4149], ["C", 1.0, 0.5, 0.4019], ["C", 0.1667, 0.8333, 0.4019], ["C", 0.0, 0.0, 0.4019], ["C", 0.1667, 0.3333, 0.4019], ["C", 0.3333, 0.6667, 0.4019], ["C", 0.3333, 0.1667, 0.4019], ["C", 0.5, 0.5, 0.4019], ["C", 0.6667, 0.8333, 0.4019], ["C", 0.5, 1.0, 0.4019], ["C", 0.6667, 0.3333, 0.4019], ["C", 0.8333, 0.6667, 0.4019], ["C", 0.8333, 0.1667, 0.4019], ["Si", 1.0, 0.5, 0.3623], ["Si", 0.1667, 0.8333, 0.3623], ["Si", 0.0, 0.0, 0.3623], ["Si", 0.1667, 0.3333, 0.3623], ["Si", 0.3333, 0.6667, 0.3623], ["Si", 0.3333, 0.1667, 0.3623], ["Si", 0.5, 0.5, 0.3623], ["Si", 0.6667, 0.8333, 0.3623], ["Si", 0.5, 1.0, 0.3623], ["Si", 0.6667, 0.3333, 0.3623], ["Si", 0.8333, 0.6667, 0.3623], ["Si", 0.8333, 0.1667, 0.3623], ["C", 0.1667, 0.6667, 0.3491], ["C", 0.3333, 0.0, 0.3491], ["C", 0.1667, 0.1667, 0.3491], ["C", 0.3333, 0.5, 0.3491], ["C", 0.5, 0.8333, 0.3491], ["C", 0.5, 0.3333, 0.3491], ["C", 0.6667, 0.6667, 0.3491], ["C", 0.8333, 0.0, 0.3491], ["C", 0.6667, 0.1667, 0.3491], ["C", 0.8333, 0.5, 0.3491], ["C", 0.0, 0.8333, 0.3491], ["C", 0.0, 0.3333, 0.3491], ["H", 0.1667, 0.6667, 0.3267], ["H", 0.3333, 0.0, 0.3267], ["H", 0.1667, 0.1667, 0.3267], ["H", 0.3333, 0.5, 0.3267], ["H", 0.5, 0.8333, 0.3267], ["H", 0.5, 0.3333, 0.3267], ["H", 0.6667, 0.6667, 0.3267], ["H", 0.8333, 0.0, 0.3267], ["H", 0.6667, 0.1667, 0.3267], ["H", 0.8333, 0.5, 0.3267], ["H", 0.0, 0.8333, 0.3267], ["H", 0.0, 0.3333, 0.3267], ["Si", 0.9967, 0.5035, 0.0015], ["Si", 0.1614, 0.8306, 0.9972], ["Si", 0.0013, 0.0017, 0.9993], ["Si", 0.1673, 0.3368, 0.9999], ["Si", 0.3324, 0.6718, 0.9994], ["Si", 0.3379, 0.169, 0.9979], ["Si", 0.4976, 0.5077, 0.9988], ["Si", 0.6683, 0.8376, 0.0006], ["Si", 0.5064, 0.006, 0.9992], ["Si", 0.6702, 0.34, 0.001], ["Si", 0.8278, 0.6693, 0.9993], ["Si", 0.8365, 0.1675, 0.0002], ["C", 0.1664, 0.67, 0.0132], ["C", 0.3339, 0.0002, 0.011], ["C", 0.1695, 0.1685, 0.0119], ["C", 0.3318, 0.504, 0.013], ["C", 0.5012, 0.8376, 0.0127], ["C", 0.5002, 0.338, 0.012], ["C", 0.6635, 0.6699, 0.0134], ["C", 0.836, 0.0023, 0.0134], ["C", 0.6705, 0.1712, 0.0131], ["C", 0.8317, 0.5049, 0.0142], ["C", 0.9992, 0.8352, 0.0122], ["C", 0.9998, 0.3347, 0.0131], ["Si", 0.1669, 0.6678, 0.0524], ["Si", 0.3331, 0.9996, 0.0515], ["Si", 0.1674, 0.1667, 0.052], ["Si", 0.3331, 0.5008, 0.0524], ["Si", 0.4999, 0.8339, 0.0524], ["Si", 0.4997, 0.3342, 0.052], ["Si", 0.6659, 0.667, 0.0525], ["Si", 0.8341, 0.0003, 0.0527], ["Si", 0.6674, 0.1673, 0.0526], ["Si", 0.8329, 0.5011, 0.053], ["Si", 0.0002, 0.8336, 0.0519], ["Si", 0.9999, 0.3334, 0.0526], ["C", 0.1667, 0.5, 0.0657], ["C", 0.3333, 0.8333, 0.0657], ["C", 0.1667, 1.0, 0.0657], ["C", 0.3333, 0.3333, 0.0657], ["C", 0.5, 0.6667, 0.0657], ["C", 0.5, 0.1667, 0.0657], ["C", 0.6667, 0.5, 0.0657], ["C", 0.8333, 0.8333, 0.0657], ["C", 0.6667, 1.0, 0.0657], ["C", 0.8333, 0.3333, 0.0657], ["C", 0.0, 0.6667, 0.0657], ["C", 0.0, 0.1667, 0.0657], ["Si", 0.1667, 0.5, 0.1053], ["Si", 0.3333, 0.8333, 0.1053], ["Si", 0.1667, 1.0, 0.1053], ["Si", 0.3333, 0.3333, 0.1053], ["Si", 0.5, 0.6667, 0.1053], ["Si", 0.5, 0.1667, 0.1053], ["Si", 0.6667, 0.5, 0.1053], ["Si", 0.8333, 0.8333, 0.1053], ["Si", 0.6667, 1.0, 0.1053], ["Si", 0.8333, 0.3333, 0.1053], ["Si", 0.0, 0.6667, 0.1053], ["Si", 0.0, 0.1667, 0.1053], ["C", 0.1667, 0.6667, 0.1184], ["C", 0.3333, 0.0, 0.1184], ["C", 0.1667, 0.1667, 0.1184], ["C", 0.3333, 0.5, 0.1184], ["C", 0.5, 0.8333, 0.1184], ["C", 0.5, 0.3333, 0.1184], ["C", 0.6667, 0.6667, 0.1184], ["C", 0.8333, 0.0, 0.1184], ["C", 0.6667, 0.1667, 0.1184], ["C", 0.8333, 0.5, 0.1184], ["C", 0.0, 0.8333, 0.1184], ["C", 0.0, 0.3333, 0.1184], ["Si", 0.1667, 0.6667, 0.1579], ["Si", 0.3333, 0.0, 0.1579], ["Si", 0.1667, 0.1667, 0.1579], ["Si", 0.3333, 0.5, 0.1579], ["Si", 0.5, 0.8333, 0.1579], ["Si", 0.5, 0.3333, 0.1579], ["Si", 0.6667, 0.6667, 0.1579], ["Si", 0.8333, 0.0, 0.1579], ["Si", 0.6667, 0.1667, 0.1579], ["Si", 0.8333, 0.5, 0.1579], ["Si", 0.0, 0.8333, 0.1579], ["Si", 0.0, 0.3333, 0.1579], ["C", 1.0, 0.5, 0.1709], ["C", 0.1667, 0.8333, 0.1709], ["C", 0.0, 0.0, 0.1709], ["C", 0.1667, 0.3333, 0.1709], ["C", 0.3333, 0.6667, 0.1709], ["C", 0.3333, 0.1667, 0.1709], ["C", 0.5, 0.5, 0.1709], ["C", 0.6667, 0.8333, 0.1709], ["C", 0.5, 1.0, 0.1709], ["C", 0.6667, 0.3333, 0.1709], ["C", 0.8333, 0.6667, 0.1709], ["C", 0.8333, 0.1667, 0.1709], ["Si", 1.0, 0.5, 0.2105], ["Si", 0.1667, 0.8333, 0.2105], ["Si", 0.0, 0.0, 0.2105], ["Si", 0.1667, 0.3333, 0.2105], ["Si", 0.3333, 0.6667, 0.2105], ["Si", 0.3333, 0.1667, 0.2105], ["Si", 0.5, 0.5, 0.2105], ["Si", 0.6667, 0.8333, 0.2105], ["Si", 0.5, 1.0, 0.2105], ["Si", 0.6667, 0.3333, 0.2105], ["Si", 0.8333, 0.6667, 0.2105], ["Si", 0.8333, 0.1667, 0.2105], ["C", 0.1667, 0.6667, 0.2237], ["C", 0.3333, 0.0, 0.2237], ["C", 0.1667, 0.1667, 0.2237], ["C", 0.3333, 0.5, 0.2237], ["C", 0.5, 0.8333, 0.2237], ["C", 0.5, 0.3333, 0.2237], ["C", 0.6667, 0.6667, 0.2237], ["C", 0.8333, 0.0, 0.2237], ["C", 0.6667, 0.1667, 0.2237], ["C", 0.8333, 0.5, 0.2237], ["C", 0.0, 0.8333, 0.2237], ["C", 0.0, 0.3333, 0.2237], ["H", 0.1667, 0.6667, 0.2461], ["H", 0.3333, 0.0, 0.2461], ["H", 0.1667, 0.1667, 0.2461], ["H", 0.3333, 0.5, 0.2461], ["H", 0.5, 0.8333, 0.2461], ["H", 0.5, 0.3333, 0.2461], ["H", 0.6667, 0.6667, 0.2461], ["H", 0.8333, 0.0, 0.2461], ["H", 0.6667, 0.1667, 0.2461], ["H", 0.8333, 0.5, 0.2461], ["H", 0.0, 0.8333, 0.2461], ["H", 0.0, 0.3333, 0.2461], ["O", 0.9959, 0.0087, 0.9642], ["Hf", 0.3096, 0.0143, 0.8194], ["Ca", 0.5338, 0.3834, 0.9381], ["O", 0.8295, 0.174, 0.6091], ["O", 0.879, 0.3242, 0.7351], ["O", 0.3691, 0.3559, 0.8969], ["Hf", 0.2591, 0.4224, 0.873], ["O", 0.1066, 0.1531, 0.7701], ["Hf", 0.8336, 0.9831, 0.9382], ["O", 0.6536, 0.8161, 0.6568], ["O", 0.0309, 0.5106, 0.6616], ["O", 0.2984, 0.5876, 0.8489], ["O", 0.6865, 0.3493, 0.6863], ["Hf", 0.4846, 0.3147, 0.6941], ["O", 0.1509, 0.518, 0.7962], ["O", 0.1893, 0.4548, 0.722], ["O", 0.4831, 0.9713, 0.6081], ["Hf", 0.3318, 0.9918, 0.6358], ["O", 0.8975, 0.1747, 0.7997], ["O", 0.997, 0.7798, 0.8845], ["O", 0.3339, 0.679, 0.9651], ["O", 0.7712, 0.8746, 0.7865], ["O", 0.6769, 0.3405, 0.9663], ["Hf", 0.4079, 0.9742, 0.7485], ["Ca", 0.3427, 0.9529, 0.9369], ["O", 0.3779, 0.154, 0.6644], ["O", 0.8756, 0.3599, 0.9205], ["O", 0.7361, 0.8113, 0.911], ["O", 0.9985, 0.1122, 0.9088], ["O", 0.6126, 0.02, 0.7373], ["Ca", 0.8447, 0.0054, 0.632], ["O", 0.4485, 0.9209, 0.6605], ["Hf", 0.7831, 0.6983, 0.8843], ["Ca", 0.0484, 0.0202, 0.868], ["Hf", 0.921, 0.2512, 0.8929], ["O", 0.348, 0.1712, 0.9632], ["O", 0.5617, 0.8736, 0.8301], ["Hf", 0.9721, 0.0385, 0.8002], ["O", 0.0106, 0.0021, 0.6083], ["Ca", 0.5633, 0.3262, 0.8756], ["Hf", 0.3531, 0.5035, 0.6967], ["O", 0.4395, 0.7087, 0.7117], ["O", 0.4876, 0.4773, 0.7263], ["O", 0.1305, 0.4569, 0.8964], ["Hf", 0.7037, 0.2183, 0.715], ["O", 0.832, 0.6702, 0.6079], ["Ca", 0.2412, 0.7297, 0.6891], ["Hf", 0.6611, 0.7639, 0.8234], ["Ca", 0.3236, 0.3028, 0.6344], ["O", 0.6518, 0.8269, 0.6056], ["O", 0.3732, 0.8324, 0.9006], ["Hf", 0.6935, 0.2002, 0.9403], ["O", 0.8591, 0.9115, 0.8399], ["O", 0.1855, 0.8396, 0.6067], ["O", 0.6631, 0.3415, 0.6092], ["Ca", 0.0614, 0.3499, 0.7615], ["O", 0.0116, 0.5011, 0.6075], ["O", 0.6778, 0.8513, 0.966], ["O", 0.1791, 0.3563, 0.6635], ["O", 0.7776, 0.1474, 0.6834], ["Ca", 0.9883, 0.359, 0.828], ["O", 0.6478, 0.6148, 0.8517], ["O", 0.1669, 0.3426, 0.6067], ["O", 0.8319, 0.1511, 0.9651], ["O", 0.714, 0.5202, 0.9046], ["O", 0.2464, 0.8798, 0.7235], ["Ca", 0.1884, 0.0122, 0.6958], ["O", 0.3357, 0.1404, 0.6069], ["Ca", 0.0096, 0.3354, 0.6932], ["O", 0.4167, 0.8316, 0.7758], ["O", 0.4847, 0.4611, 0.6686], ["Ca", 0.649, 0.6137, 0.6363], ["Ca", 0.1919, 0.7141, 0.8735], ["O", 0.4906, 0.5201, 0.9647], ["Ca", 0.9241, 0.6162, 0.9375], ["O", 0.1494, 0.8203, 0.963], ["Ca", 0.3371, 0.2595, 0.7532], ["Ca", 0.1442, 0.5008, 0.943], ["Ca", 0.1867, 0.1914, 0.9388], ["Ca", 0.6622, 0.0194, 0.7888], ["O", 0.1645, 0.338, 0.9657], ["O", 0.8097, 0.2541, 0.8613], ["O", 0.4944, 0.1832, 0.7277], ["Hf", 0.3306, 0.6849, 0.8095], ["O", 0.4519, 0.125, 0.8477], ["O", 0.0856, 0.2579, 0.8575], ["O", 0.738, 0.0738, 0.912], ["O", 0.5425, 0.1823, 0.9129], ["Hf", 0.4881, 0.801, 0.6331], ["Ca", 0.0076, 0.6839, 0.6336], ["Ca", 0.7797, 0.3045, 0.6416], ["O", 0.1426, 0.0423, 0.8239], ["O", 0.3238, 0.6574, 0.6062], ["Ca", 0.5238, 0.6806, 0.7526], ["O", 0.4844, 0.628, 0.7985], ["O", 0.1655, 0.8607, 0.6617], ["Hf", 0.1673, 0.4894, 0.6345], ["O", 0.3802, 0.0824, 0.7806], ["O", 0.9865, 0.5052, 0.9682], ["O", 0.4797, 0.4931, 0.6069], ["O", 0.3426, 0.6313, 0.6585], ["Ca", 0.6125, 0.9099, 0.6932], ["O", 0.2524, 0.8123, 0.8287], ["Ca", 0.5083, 0.7035, 0.9372], ["O", 0.2751, 0.2381, 0.7081], ["O", 0.5309, 0.0244, 0.9648], ["O", 0.8104, 0.6664, 0.9661], ["Ca", 0.559, 0.0064, 0.8744]]}, "structure_after_r2scan": {"lattice_angstrom": [[9.228, 5.328, 0.0], [-9.228, 5.328, 0.0], [0.0, 0.0, 47.843]], "sites_fractional": [["Si", 0.9996, 0.4966, 0.573], ["Si", 0.1692, 0.8328, 0.572], ["Si", 0.0038, 0.9982, 0.5745], ["Si", 0.1652, 0.331, 0.5724], ["Si", 0.3302, 0.6623, 0.5711], ["Si", 0.3343, 0.1612, 0.5725], ["Si", 0.4954, 0.4962, 0.5729], ["Si", 0.6654, 0.8299, 0.5713], ["Si", 0.4985, 0.9952, 0.5727], ["Si", 0.6646, 0.3335, 0.5752], ["Si", 0.833, 0.6654, 0.5736], ["Si", 0.8315, 0.1659, 0.5746], ["C", 0.1649, 0.6641, 0.5595], ["C", 0.3347, 0.9972, 0.559], ["C", 0.1682, 0.1653, 0.5604], ["C", 0.3308, 0.4973, 0.559], ["C", 0.4982, 0.83, 0.5593], ["C", 0.4989, 0.3311, 0.5603], ["C", 0.6653, 0.663, 0.5599], ["C", 0.8344, 0.9995, 0.5609], ["C", 0.6647, 0.165, 0.5612], ["C", 0.8329, 0.498, 0.5608], ["C", 0.0008, 0.8315, 0.5602], ["C", 0.9979, 0.33, 0.5601], ["Si", 0.1658, 0.666, 0.52], ["Si", 0.3338, 0.9997, 0.5199], ["Si", 0.1669, 0.1665, 0.5205], ["Si", 0.3329, 0.4993, 0.5199], ["Si", 0.4995, 0.8329, 0.5198], ["Si", 0.5, 0.3329, 0.5206], ["Si", 0.6666, 0.6657, 0.5203], ["Si", 0.834, 0.0004, 0.5208], ["Si", 0.6662, 0.1665, 0.521], ["Si", 0.8331, 0.4995, 0.5208], ["Si", 0.9999, 0.8329, 0.5206], ["Si", 0.9992, 0.3324, 0.5204], ["C", 0.1667, 0.5, 0.5071], ["C", 0.3333, 0.8333, 0.5071], ["C", 0.1667, 1.0, 0.5071], ["C", 0.3333, 0.3333, 0.5071], ["C", 0.5, 0.6667, 0.5071], ["C", 0.5, 0.1667, 0.5071], ["C", 0.6667, 0.5, 0.5071], ["C", 0.8333, 0.8333, 0.5071], ["C", 0.6667, 1.0, 0.5071], ["C", 0.8333, 0.3333, 0.5071], ["C", 0.0, 0.6667, 0.5071], ["C", 0.0, 0.1667, 0.5071], ["Si", 0.1667, 0.5, 0.4675], ["Si", 0.3333, 0.8333, 0.4675], ["Si", 0.1667, 1.0, 0.4675], ["Si", 0.3333, 0.3333, 0.4675], ["Si", 0.5, 0.6667, 0.4675], ["Si", 0.5, 0.1667, 0.4675], ["Si", 0.6667, 0.5, 0.4675], ["Si", 0.8333, 0.8333, 0.4675], ["Si", 0.6667, 1.0, 0.4675], ["Si", 0.8333, 0.3333, 0.4675], ["Si", 0.0, 0.6667, 0.4675], ["Si", 0.0, 0.1667, 0.4675], ["C", 0.1667, 0.6667, 0.4544], ["C", 0.3333, 0.0, 0.4544], ["C", 0.1667, 0.1667, 0.4544], ["C", 0.3333, 0.5, 0.4544], ["C", 0.5, 0.8333, 0.4544], ["C", 0.5, 0.3333, 0.4544], ["C", 0.6667, 0.6667, 0.4544], ["C", 0.8333, 0.0, 0.4544], ["C", 0.6667, 0.1667, 0.4544], ["C", 0.8333, 0.5, 0.4544], ["C", 0.0, 0.8333, 0.4544], ["C", 0.0, 0.3333, 0.4544], ["Si", 0.1667, 0.6667, 0.4149], ["Si", 0.3333, 0.0, 0.4149], ["Si", 0.1667, 0.1667, 0.4149], ["Si", 0.3333, 0.5, 0.4149], ["Si", 0.5, 0.8333, 0.4149], ["Si", 0.5, 0.3333, 0.4149], ["Si", 0.6667, 0.6667, 0.4149], ["Si", 0.8333, 0.0, 0.4149], ["Si", 0.6667, 0.1667, 0.4149], ["Si", 0.8333, 0.5, 0.4149], ["Si", 0.0, 0.8333, 0.4149], ["Si", 0.0, 0.3333, 0.4149], ["C", 1.0, 0.5, 0.4019], ["C", 0.1667, 0.8333, 0.4019], ["C", 0.0, 0.0, 0.4019], ["C", 0.1667, 0.3333, 0.4019], ["C", 0.3333, 0.6667, 0.4019], ["C", 0.3333, 0.1667, 0.4019], ["C", 0.5, 0.5, 0.4019], ["C", 0.6667, 0.8333, 0.4019], ["C", 0.5, 1.0, 0.4019], ["C", 0.6667, 0.3333, 0.4019], ["C", 0.8333, 0.6667, 0.4019], ["C", 0.8333, 0.1667, 0.4019], ["Si", 1.0, 0.5, 0.3623], ["Si", 0.1667, 0.8333, 0.3623], ["Si", 0.0, 0.0, 0.3623], ["Si", 0.1667, 0.3333, 0.3623], ["Si", 0.3333, 0.6667, 0.3623], ["Si", 0.3333, 0.1667, 0.3623], ["Si", 0.5, 0.5, 0.3623], ["Si", 0.6667, 0.8333, 0.3623], ["Si", 0.5, 1.0, 0.3623], ["Si", 0.6667, 0.3333, 0.3623], ["Si", 0.8333, 0.6667, 0.3623], ["Si", 0.8333, 0.1667, 0.3623], ["C", 0.1667, 0.6667, 0.3491], ["C", 0.3333, 0.0, 0.3491], ["C", 0.1667, 0.1667, 0.3491], ["C", 0.3333, 0.5, 0.3491], ["C", 0.5, 0.8333, 0.3491], ["C", 0.5, 0.3333, 0.3491], ["C", 0.6667, 0.6667, 0.3491], ["C", 0.8333, 0.0, 0.3491], ["C", 0.6667, 0.1667, 0.3491], ["C", 0.8333, 0.5, 0.3491], ["C", 0.0, 0.8333, 0.3491], ["C", 0.0, 0.3333, 0.3491], ["H", 0.1667, 0.6667, 0.3267], ["H", 0.3333, 0.0, 0.3267], ["H", 0.1667, 0.1667, 0.3267], ["H", 0.3333, 0.5, 0.3267], ["H", 0.5, 0.8333, 0.3267], ["H", 0.5, 0.3333, 0.3267], ["H", 0.6667, 0.6667, 0.3267], ["H", 0.8333, 0.0, 0.3267], ["H", 0.6667, 0.1667, 0.3267], ["H", 0.8333, 0.5, 0.3267], ["H", 0.0, 0.8333, 0.3267], ["H", 0.0, 0.3333, 0.3267], ["Si", 0.9971, 0.5032, 0.0016], ["Si", 0.1617, 0.8302, 0.9977], ["Si", 0.0009, 0.0, 0.9997], ["Si", 0.1674, 0.3356, 0.0002], ["Si", 0.3316, 0.67, 0.9995], ["Si", 0.3385, 0.1678, 0.9981], ["Si", 0.4974, 0.5063, 0.999], ["Si", 0.6679, 0.8358, 0.0009], ["Si", 0.5067, 0.0046, 0.9995], ["Si", 0.6707, 0.3386, 0.0011], ["Si", 0.8276, 0.6677, 0.9996], ["Si", 0.8365, 0.166, 0.0005], ["C", 0.1664, 0.6692, 0.0132], ["C", 0.3344, 0.9992, 0.0111], ["C", 0.1696, 0.1673, 0.0118], ["C", 0.3318, 0.5029, 0.013], ["C", 0.5009, 0.836, 0.0126], ["C", 0.5009, 0.3372, 0.0118], ["C", 0.6636, 0.6686, 0.0135], ["C", 0.8357, 0.0009, 0.0134], ["C", 0.6706, 0.17, 0.0132], ["C", 0.832, 0.5037, 0.0142], ["C", 0.999, 0.8339, 0.0123], ["C", 0.9999, 0.3342, 0.0131], ["Si", 0.1669, 0.6675, 0.0524], ["Si", 0.3331, 0.9993, 0.0517], ["Si", 0.1675, 0.1665, 0.0521], ["Si", 0.3331, 0.5007, 0.0524], ["Si", 0.4997, 0.8334, 0.0524], ["Si", 0.4999, 0.3342, 0.0521], ["Si", 0.6658, 0.6667, 0.0526], ["Si", 0.8339, 0.9999, 0.0528], ["Si", 0.6675, 0.1672, 0.0527], ["Si", 0.8329, 0.5008, 0.053], ["Si", 1.0, 0.8333, 0.0521], ["Si", 0.9998, 0.3333, 0.0526], ["C", 0.1667, 0.5, 0.0657], ["C", 0.3333, 0.8333, 0.0657], ["C", 0.1667, 1.0, 0.0657], ["C", 0.3333, 0.3333, 0.0657], ["C", 0.5, 0.6667, 0.0657], ["C", 0.5, 0.1667, 0.0657], ["C", 0.6667, 0.5, 0.0657], ["C", 0.8333, 0.8333, 0.0657], ["C", 0.6667, 1.0, 0.0657], ["C", 0.8333, 0.3333, 0.0657], ["C", 0.0, 0.6667, 0.0657], ["C", 0.0, 0.1667, 0.0657], ["Si", 0.1667, 0.5, 0.1053], ["Si", 0.3333, 0.8333, 0.1053], ["Si", 0.1667, 1.0, 0.1053], ["Si", 0.3333, 0.3333, 0.1053], ["Si", 0.5, 0.6667, 0.1053], ["Si", 0.5, 0.1667, 0.1053], ["Si", 0.6667, 0.5, 0.1053], ["Si", 0.8333, 0.8333, 0.1053], ["Si", 0.6667, 1.0, 0.1053], ["Si", 0.8333, 0.3333, 0.1053], ["Si", 0.0, 0.6667, 0.1053], ["Si", 0.0, 0.1667, 0.1053], ["C", 0.1667, 0.6667, 0.1184], ["C", 0.3333, 0.0, 0.1184], ["C", 0.1667, 0.1667, 0.1184], ["C", 0.3333, 0.5, 0.1184], ["C", 0.5, 0.8333, 0.1184], ["C", 0.5, 0.3333, 0.1184], ["C", 0.6667, 0.6667, 0.1184], ["C", 0.8333, 0.0, 0.1184], ["C", 0.6667, 0.1667, 0.1184], ["C", 0.8333, 0.5, 0.1184], ["C", 0.0, 0.8333, 0.1184], ["C", 0.0, 0.3333, 0.1184], ["Si", 0.1667, 0.6667, 0.1579], ["Si", 0.3333, 0.0, 0.1579], ["Si", 0.1667, 0.1667, 0.1579], ["Si", 0.3333, 0.5, 0.1579], ["Si", 0.5, 0.8333, 0.1579], ["Si", 0.5, 0.3333, 0.1579], ["Si", 0.6667, 0.6667, 0.1579], ["Si", 0.8333, 0.0, 0.1579], ["Si", 0.6667, 0.1667, 0.1579], ["Si", 0.8333, 0.5, 0.1579], ["Si", 0.0, 0.8333, 0.1579], ["Si", 0.0, 0.3333, 0.1579], ["C", 1.0, 0.5, 0.1709], ["C", 0.1667, 0.8333, 0.1709], ["C", 0.0, 0.0, 0.1709], ["C", 0.1667, 0.3333, 0.1709], ["C", 0.3333, 0.6667, 0.1709], ["C", 0.3333, 0.1667, 0.1709], ["C", 0.5, 0.5, 0.1709], ["C", 0.6667, 0.8333, 0.1709], ["C", 0.5, 1.0, 0.1709], ["C", 0.6667, 0.3333, 0.1709], ["C", 0.8333, 0.6667, 0.1709], ["C", 0.8333, 0.1667, 0.1709], ["Si", 1.0, 0.5, 0.2105], ["Si", 0.1667, 0.8333, 0.2105], ["Si", 0.0, 0.0, 0.2105], ["Si", 0.1667, 0.3333, 0.2105], ["Si", 0.3333, 0.6667, 0.2105], ["Si", 0.3333, 0.1667, 0.2105], ["Si", 0.5, 0.5, 0.2105], ["Si", 0.6667, 0.8333, 0.2105], ["Si", 0.5, 1.0, 0.2105], ["Si", 0.6667, 0.3333, 0.2105], ["Si", 0.8333, 0.6667, 0.2105], ["Si", 0.8333, 0.1667, 0.2105], ["C", 0.1667, 0.6667, 0.2237], ["C", 0.3333, 0.0, 0.2237], ["C", 0.1667, 0.1667, 0.2237], ["C", 0.3333, 0.5, 0.2237], ["C", 0.5, 0.8333, 0.2237], ["C", 0.5, 0.3333, 0.2237], ["C", 0.6667, 0.6667, 0.2237], ["C", 0.8333, 0.0, 0.2237], ["C", 0.6667, 0.1667, 0.2237], ["C", 0.8333, 0.5, 0.2237], ["C", 0.0, 0.8333, 0.2237], ["C", 0.0, 0.3333, 0.2237], ["H", 0.1667, 0.6667, 0.2461], ["H", 0.3333, 0.0, 0.2461], ["H", 0.1667, 0.1667, 0.2461], ["H", 0.3333, 0.5, 0.2461], ["H", 0.5, 0.8333, 0.2461], ["H", 0.5, 0.3333, 0.2461], ["H", 0.6667, 0.6667, 0.2461], ["H", 0.8333, 0.0, 0.2461], ["H", 0.6667, 0.1667, 0.2461], ["H", 0.8333, 0.5, 0.2461], ["H", 0.0, 0.8333, 0.2461], ["H", 0.0, 0.3333, 0.2461], ["O", 0.9958, 0.0051, 0.9644], ["Hf", 0.3131, 0.006, 0.8204], ["Ca", 0.539, 0.3848, 0.9387], ["O", 0.8288, 0.1695, 0.6091], ["O", 0.8843, 0.3283, 0.7363], ["O", 0.3743, 0.3523, 0.8964], ["Hf", 0.2616, 0.4127, 0.8726], ["O", 0.1109, 0.1474, 0.7718], ["Hf", 0.8337, 0.9789, 0.939], ["O", 0.6578, 0.8178, 0.657], ["O", 0.0437, 0.5199, 0.6624], ["O", 0.3094, 0.5839, 0.8496], ["O", 0.6909, 0.3436, 0.6872], ["Hf", 0.4885, 0.3097, 0.6943], ["O", 0.1562, 0.5102, 0.7974], ["O", 0.1949, 0.4453, 0.7229], ["O", 0.4852, 0.9721, 0.608], ["Hf", 0.3322, 0.9915, 0.6347], ["O", 0.8979, 0.1676, 0.8004], ["O", 0.0026, 0.7771, 0.886], ["O", 0.3307, 0.6758, 0.9651], ["O", 0.7799, 0.8688, 0.7874], ["O", 0.6786, 0.3373, 0.9664], ["Hf", 0.412, 0.9702, 0.7487], ["Ca", 0.3456, 0.9514, 0.938], ["O", 0.3799, 0.1522, 0.6643], ["O", 0.8831, 0.3552, 0.9211], ["O", 0.7389, 0.8062, 0.9112], ["O", 0.0017, 0.1095, 0.9091], ["O", 0.6172, 0.0153, 0.7382], ["Ca", 0.8489, 0.0029, 0.6317], ["O", 0.4481, 0.9184, 0.6604], ["Hf", 0.7883, 0.6943, 0.885], ["Ca", 0.0529, 0.0148, 0.8693], ["Hf", 0.923, 0.2462, 0.8932], ["O", 0.3505, 0.1692, 0.9634], ["O", 0.5661, 0.8653, 0.8304], ["Hf", 0.9759, 0.034, 0.8019], ["O", 0.0126, 0.9997, 0.6082], ["Ca", 0.5755, 0.3228, 0.8759], ["Hf", 0.3565, 0.5003, 0.6962], ["O", 0.4412, 0.7044, 0.7117], ["O", 0.4912, 0.4731, 0.7261], ["O", 0.1368, 0.4515, 0.8962], ["Hf", 0.7098, 0.2163, 0.7164], ["O", 0.8325, 0.6682, 0.6079], ["Ca", 0.2448, 0.7311, 0.6876], ["Hf", 0.6672, 0.7569, 0.8239], ["Ca", 0.3283, 0.304, 0.6342], ["O", 0.6541, 0.8252, 0.6057], ["O", 0.3774, 0.8278, 0.9017], ["Hf", 0.6967, 0.1982, 0.9409], ["O", 0.8627, 0.9061, 0.8412], ["O", 0.1867, 0.8388, 0.6064], ["O", 0.6634, 0.3392, 0.6091], ["Ca", 0.0656, 0.3437, 0.7621], ["O", 0.0129, 0.4988, 0.6078], ["O", 0.677, 0.8486, 0.9661], ["O", 0.1834, 0.3581, 0.6642], ["O", 0.7862, 0.1453, 0.6855], ["Ca", 0.9841, 0.352, 0.8284], ["O", 0.6573, 0.6077, 0.8517], ["O", 0.1687, 0.3413, 0.607], ["O", 0.8325, 0.1479, 0.9653], ["O", 0.7216, 0.517, 0.9049], ["O", 0.2541, 0.8814, 0.7229], ["Ca", 0.1863, 0.0079, 0.6951], ["O", 0.3365, 0.1411, 0.6069], ["Ca", 0.0137, 0.3431, 0.6935], ["O", 0.419, 0.824, 0.776], ["O", 0.4901, 0.4581, 0.669], ["Ca", 0.6503, 0.6144, 0.6357], ["Ca", 0.1982, 0.7047, 0.8747], ["O", 0.4898, 0.5178, 0.9648], ["Ca", 0.9387, 0.6324, 0.9388], ["O", 0.1501, 0.8223, 0.9634], ["Ca", 0.3404, 0.253, 0.7535], ["Ca", 0.1402, 0.4932, 0.9431], ["Ca", 0.1872, 0.1873, 0.9398], ["Ca", 0.6647, 0.0081, 0.7889], ["O", 0.1644, 0.335, 0.966], ["O", 0.8111, 0.2563, 0.862], ["O", 0.5022, 0.1821, 0.7294], ["Hf", 0.337, 0.6781, 0.8103], ["O", 0.4547, 0.1174, 0.8484], ["O", 0.086, 0.2505, 0.8567], ["O", 0.7399, 0.0699, 0.9121], ["O", 0.5453, 0.1774, 0.913], ["Hf", 0.4919, 0.802, 0.6325], ["Ca", 0.0091, 0.6828, 0.6329], ["Ca", 0.7794, 0.3, 0.6403], ["O", 0.146, 0.0332, 0.825], ["O", 0.3252, 0.6579, 0.6063], ["Ca", 0.5219, 0.6704, 0.7522], ["O", 0.4907, 0.6218, 0.7987], ["O", 0.1646, 0.8615, 0.6612], ["Hf", 0.1721, 0.4904, 0.634], ["O", 0.3836, 0.0739, 0.7816], ["O", 0.9877, 0.5066, 0.9681], ["O", 0.4807, 0.4927, 0.6069], ["O", 0.3502, 0.6303, 0.6583], ["Ca", 0.6114, 0.9083, 0.6929], ["O", 0.2573, 0.8042, 0.8295], ["Ca", 0.5058, 0.7005, 0.9379], ["O", 0.28, 0.2294, 0.7091], ["O", 0.5337, 0.0233, 0.965], ["O", 0.8095, 0.6635, 0.9663], ["Ca", 0.5602, 0.0025, 0.8762]]}, "definitions": "The barrier for holes is the channel's valence edge less the insulator's, and that for electrons is the insulator's conduction edge less the channel's. By our own rule, the glass's valence edge passes over one filled level for every 20 anions, which in oxides usually puts it 0.2 to 0.7 eV under the highest, and with nitrogen can put it further. Its conduction edge passes over up to as many empty levels that are spread over fewer than ten atoms.", "run_times": ["r²SCAN and HSE06 on the channel's crystal (8 atoms): 8 s on 16 vCPUs (Intel Xeon).", "melt, quench and vibrations of the glass with PET-MAD, 6 runs (108 atoms): 1,564 to 2,542 s each on 4 vCPUs (AMD EPYC).", "r²SCAN relaxation of the glass in the DFT code, 6 runs (108 atoms): 190 to 633 s each on 16 vCPUs (AMD EPYC, Intel Xeon).", "levels of the glass in the DFT code, once with HSE06 and twice with dielectric-dependent PBE0, 6 runs (108 atoms): 453 to 905 s each on 16 vCPUs (AMD EPYC, Intel Xeon).", "melt and quench of the insulator on the channel with PET-MAD, 10 runs (276 atoms): 727 to 1,948 s each on 16 vCPUs (AMD EPYC, Intel Xeon).", "r²SCAN relaxation of the stack in the DFT code, 10 runs (372 atoms): 219 to 561 s each on 16 vCPUs (AMD EPYC, Intel Xeon)."]}